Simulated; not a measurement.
{"film": "NiSi", "face": "NiSi(111)", "precursor": "Ni(CH2CHCH2)Cp", "co_reactants": ["SiH3N(CH3)2"], "abbreviations": {"CpH": "cyclopentadiene, C5H6", "Cp": "cyclopentadienyl, C5H5"}, "about": "A calculated cycle of thermal atomic layer deposition (ALD), in growth on one face of the film itself, so it says nothing of nucleation on another material. Its values are calculated, and use a measurement only where they say so. The precursor and the process may never have been tried, and volatility wasn't calculated. * marks an adsorbed species, (g) a gas and (s) a solid. Formulas show which atoms are joined, and no multiple bonds.", "caveat": "In rev-vdW-DF2's tests of this slab with Cl, CO and an adatom, a finer k-mesh than the energies' moved an energy of adsorption by up to 0.01 eV (0.8%), a wider cell (where the site was the same) by 0.009 eV (0.7%), and more held layers by 0.03 eV (2.3%), where the percentages are of those energies' mean size.", "series": ["Thermal ALD on NiSi(111) with SiH3N(CH3)2, in which the metal's precursor changes", "Thermal ALD on NiSi(111) from Ni(CH2CHCH2)Cp, in which the co-reactant changes", "Thermal ALD from Ni(CH2CHCH2)Cp and SiH3N(CH3)2, in which the film or its face changes"], "conditions": "Ni(CH2CHCH2)Cp at 10 Pa for 2 s, then SiH3N(CH3)2 at 100 Pa for 10 s, each followed by 5 s in vacuum.", "method": {"slab": "The slab was cut from the crystal at rev-vdW-DF2's lattice (a = 5.156, b = 3.364, c = 5.600 Å), and is 8.2 Å thick, with its lowest 57% of atoms held and Ni and Si outermost. In rev-vdW-DF2 it had the lowest surface energy, by only 1 to 3%, of 39 endings of 9 low-index faces that aren't polar, each in its smallest cell, at chemical potentials midway between those of the film's equilibria with its two neighbouring solids.", "dft": "Plane-wave PAW DFT in our DFT code. Each adsorbed fragment and each step was calculated alone on a slab about 11 to 14 Å wide. Learned potentials proposed poses and paths, and rev-vdW-DF2 gave the structures and the adsorbates' harmonic vibrations. r²SCAN+rVV10, optB88-vdW and RPBE are single points on those. optB88-vdW is close kin to rev-vdW-DF2, so their agreement shows little. RPBE has no dispersion, and can leave a molecule unbound on those structures, which acts as a false barrier to its landing, so its kinetics means little for bulky precursors.", "network": "The steps were listed by rule: the loss of each ligand, the scissions of small fragments, chosen transfers of H and of ligands, and the ways to volatile products. A step outside that list may be faster. A metal complex or silane that any of our cycles doses is taken only in the pose in which it lands, even where a step makes it on the face. Some have a form that is lower by 0.2 to about 2 eV, so such a step can be far too slow. A larger ligand breaks down only by the one or two routes that a rough search with the learned potential PET-MAD found easiest, and takes H in one order. That choice matters: for one Ru precursor, adding other cycles' carbon fragments cut the growth 7 to 600 times, and the precursor's own deposition thousands of times.", "rates": "Harmonic transition-state theory, on the adsorbates' own modes less a saddle's lowest, with those under 50 cm⁻¹ raised to that, and ideal gases with their full entropy. There's no tunnelling, and equivalent paths count once. Diffusion and a molecule's landing in its adsorbed state are assumed to have no barrier. An atom joins or leaves a solid, with no barrier, as a bare adatom. On a flat face a lone one usually lies well above the solid, so the last ligand may leave more easily at a real step or island. A metal atom can also do so with one of the face's O, as at a kink, and in a further run with one halogen. Either can give etching, which may or may not be real. Where DFT's layers of a compound film's own elements, or of Al or Zn, gather into islands, atoms also pass straight between those and the solids, which can speed etching as well as growth, though a step's values are a lone adatom's. Other atoms first have to leave theirs.", "simulation": "Our own mean-field rate equations, with 15 sites a nm² and nothing fitted to measurements, ran from the clean face for up to 100 cycles. Residues can go on building up for thousands, so even a growth that isn't marked as still changing may later fall, or stop. By-products never return, one with a metal, Si or B but no C or H leaves no faster than its vapour pressure in that functional allows (where it isn't also a reactant, and the calculated solids and 100 Pa of O2 can make it up; RPBE's is often many powers of ten above the others', and can give false etching), and the face keeps its structure. In a cycle, residues stay on top and block the face, and a solid that their chemical potentials favour is only noted. The precursor was also run by itself, on the steps that all its cycles on this face share, and once more with its metal's carbides, nitrides, oxides and phosphides free to grow and one atomic layer of the film within reach. Any carbon of its own can also become graphite, with no barrier, in a third such run, and in no other. In those three its own O, and its N except on a nitride, are crowded as its other fragments are. No other solid has a surface of its own, so the model can miss the growth of an oxide that ends a real window. The cycles ended sooner only where they repeated exactly, or were very slow to integrate. Any others are marked as still changing if their deposit varied by over 5% plus 0.005 atoms a nm² in the last 30, unless they swing. A swing's mean can depend on the time steps. The metal and each calculated compound of the film's two elements can grow, with no barrier to nucleation or to mixing, though a bare metal atom reaches a compound only through its pure solid, and one atomic layer of the earlier film can react in each cycle, or in the whole of a reactant's run by itself. Many windows rest on that depth. Si or B that nothing takes up stays adsorbed, so its dose limits itself by assumption. Bare foreign adatoms that are under 1e-20 a site name no solid, unless the face also holds islands of them, or bare carbon chains.", "crowding": "A fragment's binding weakens as in DFT's layers of it, or of one with the same two or more atoms other than H, and steeply beyond the densest, which a small cell can make too sharp for a large ligand. Any other, and NH3, is raised by the layer's spreading pressure times its van der Waals footprint, and if it's volatile by at most its binding. Any attraction in DFT's layers is left out, unless single atoms gather into islands. A gas with a calculated vapour pressure counts as volatile above 1e-4 Pa, a sharp switch that can itself start or stop the growth. Only this cycle's own layers lend their curves, so another cycle on this face may crowd the same fragment differently. A molecule that may lie on top of the layer takes almost no room, so one that evaporates slowly can pile up past a layer. A metal complex's saddle is raised as its reactants are, and any other by the mean of its two sides. There are no hydrogen bonds between unlike species, so NH3 and H2O are hindered too much. In 5678 of our rev-vdW-DF2 calculations of a fragment or a saddle in a layer of another, made after this rule was chosen, the mean rise was 0.52 eV, and 0.80 eV by this rule, whose mean error was 0.50 eV (77% of the rises' mean size). 40% of those layers were of O, CO, Cl or F, and 75% on pure metals. A full layer can jam, since a step's products need their whole size in it, which can give a false lack of growth. Growth can be very sensitive to those sizes: making one residue 7% smaller cut one cycle's a hundredfold, and giving fragments that differ only in H their own sizes, in place of one, moved some onsets by over 200 K, in several functionals alike. The model also assumes that H crowds only H, that bare metal atoms crowd only each other, that a co-reactant's own O, N, halogen, Si, B, Al or Zn species crowd only each other (but for O beside a halide or oxide precursor), and that all the rest crowd each other. In DFT's layers those groups do crowd each other. The assumption stands in for a real layer's defects and for reactions on top of it, so the groups' amounts can add up to more than a real face holds. One further run has a single group. Where a layer was calculated in two cells, and its lone fragment binds more strongly in the wider one than in the narrower, that gain is left out, as is any smaller repulsion."}, "checks_against_measurements": ["This model missed our pass mark against published processes (70% of each outcome right, and temperatures within 50 K, better than guessing their median and 75% in order). So did an earlier version, whose cases guided its changes. It ran at its own doses, on flat faces, and is fitted to no case, but wasn't built blind to any. Growth counted, self-limited or not, at any temperature that the paper tried, unless one foreign solid stayed favoured. The figures are rev-vdW-DF2's. Its new cases are too few for a pass. Of 6 processes that grew the metal, it grew it in 3, but all of those are just old cases with one more dose. In 6 that grew an oxide or a nitride, it grew no metal, but nothing else either. For 7 precursors, its temperatures of decomposition were a mean 219 K from the published ones (42% of the absolute temperature; +162 K with its sign), or 120 K (23%; +40 K) if their carbon can become graphite, against 85 K for guessing their median. Many of the published ones are only upper bounds, and one is disputed. On the old cases, which are no test of the changes, it grew the metal in 19 of the 24 that did (RPBE in 4, and rev-vdW-DF2 in 2 if every adsorbate crowds every other), and wrongly in 3 of the 11 that didn't. It was off by 78 K (16%; +58 K) in 18 lowest reported temperatures of growth, against 47 K for guessing, and by 267 K (50%; +255 K) in 8 of decomposition, or 126 K (24%; +37 K) with graphite, against 86 K. Temperatures outside 50 to 650 °C count as those ends, and without graphite 9 of the 15 precursors didn't decompose below 650 °C. Most of the processes that grew the metal burn the ligands of Ru, Rh or Ir, and none confirms the model's growth from a chloride, or of a silicide or an aluminide.", "Against the tabulated enthalpies of 26 whole reactions of 12 precursors (halides, carbonyls and RuO₄), for each molecule of precursor, the mean absolute error was 1.57 eV (47% of the mean size) in rev-vdW-DF2, 1.59 (47%) in r²SCAN+rVV10, 1.94 (57%) in optB88-vdW and 1.76 (52%) in RPBE. Every one was too far uphill in every method, so the methods' spread doesn't show this error. VASP repeated three of them in all but RPBE, and was a further 0.05 to 0.36 eV uphill (2% to 13% of the error). In rev-vdW-DF2, 93 differences between them of over 0.3 eV (5.1 on average) were 15% off, and 95% had the right sign. So rev-vdW-DF2 missed our pass mark (0.5 eV and 15%). For 3 that burn two precursors' ligands, the mean absolute error was 5.53 eV (8.9% of the mean size) in rev-vdW-DF2, 4.46 (7.1%) in r²SCAN+rVV10, 5.67 (9.1%) in optB88-vdW and 4.88 (7.8%) in RPBE. So rev-vdW-DF2 missed our pass mark (the same).", "Against 15 barriers of small molecules on Ru, Rh, Ir and NiAl, derived from measurements (three are those of functionals that match molecular beams, one of them RPBE), the mean absolute error was 0.41 eV (46% of the mean size) in rev-vdW-DF2, 0.50 (55%) in r²SCAN+rVV10, 0.35 (39%) in optB88-vdW and 0.16 (18%) in RPBE. On average rev-vdW-DF2 put the 7 from the gas 0.56 eV (77%) too low, the 5 splittings on the surface 0.29 eV (31%) too low and the 3 recombinations 0.28 eV (22%) too high. In rev-vdW-DF2, 29 differences between them of over 0.2 eV (0.87 on average) were 58% off, and 86% had the right sign. So rev-vdW-DF2 missed our pass mark (0.2 eV and 25%, with differences under 50% off and 85% right in sign). RPBE met it. Trends between faces are barely tested. No measured case had a halogen, a precursor or a large ligand, or was on Mo or a silicide.", "Against 9 binding energies of H, O and small molecules on Ru, Rh and Ir, derived from measurements, the mean absolute error was 0.33 eV (29% of the mean size) in rev-vdW-DF2, 0.49 (43%) in r²SCAN+rVV10, 0.33 (29%) in optB88-vdW and 0.29 (25%) in RPBE. In rev-vdW-DF2, all of them were too strong. RPBE's error is mostly that of NH₃ and two alkanes, which it binds too weakly or not at all. In rev-vdW-DF2, 7 differences between them of over 0.2 eV (0.61 on average) were 25% off, and 100% had the right sign. So rev-vdW-DF2 missed our pass mark (0.2 eV and 25%, with differences under 50% off and 85% right in sign). Trends between faces are barely tested. No measured case had a halogen, a precursor or a large ligand, or was on Mo or a compound."], "this_network": {"fragments": 82, "steps": {"with a saddle": 125, "with no saddle on their lowest proposed path": 1, "with an estimated top": 2}, "layers": 18}, "how_steps_are_given": "Each functional's list is the reaction energy and the barrier (electronic, in eV), and log10 of the rate constant per second at 200, 300 and 400 °C. All are for the bare face, and count from reactants that lie apart, so crowding changes them. A rate is the constant times each reactant's coverage, and a landing's is for one site at its dose's pressure. The bonds and the prefactor are rev-vdW-DF2's, and the prefactor goes with the electronic barrier at 300 °C. The lists of fastest steps rank only scissions, chosen transfers and desorption, and not additions or most other reverse steps, which may be faster.", "cycle": {"simulation": "rev-vdW-DF2's at 400 °C", "outcome": "no growth of NiSi, with solid C favoured", "route": "A closed route for one unit of film, which doesn't run at any useful rate. It's pieced together from the commonest steps in any of that simulation's cycles, with a preference for taking up a co-reactant and for ordinary by-products. It builds more of a large ligand than it takes up, by running that ligand's breakdown backwards. That is unlikely to be real, as the listed steps can make few other large molecules.", "net": {"reaction": "Ni(CH2CHCH2)Cp(g) + SiH3N(CH3)2(g) → NiSi(s) + 8/5 CpH(g) + CH3NCH2(g) + 11/5 H2(g)", "electronic energy, and free energy at 200, 300 and 400 °C with each gas at 1 bar, in eV": {"rev-vdW-DF2": [0.07, -1.88, -2.22, -2.56], "r²SCAN+rVV10": [0.4, -1.54, -1.89, -2.23], "optB88-vdW": [0.2, -1.75, -2.09, -2.43], "RPBE": [0.02, -1.92, -2.26, -2.61]}, "agreement": "The functionals agree on the sign at 300 °C, where they differ by up to 0.37 eV, or 17% of its mean size.", "by_other_methods": {"about": "Enthalpy at 298 K, partly from measurement. The gases and the solid's free atoms are in each method, in Gaussians, with rev-vdW-DF2's vibrations. The atoms condense by their elements' measured enthalpies of sublimation (CRC Handbook, 2000), and a compound forms from its elements in rev-vdW-DF2. It has no spin–orbit coupling, whose lowering of a heavy atom would put deposition further downhill. No rate or simulation uses it. Against the tabulated enthalpies of 12 reductions of gaseous halides and oxides by H₂, the mean absolute error was 0.46 eV (20% of the mean size) in ωB97M-V, 0.55 (23%) in ωB97M(2) and 0.35 (15%) in CCSD(T). So ωB97M-V missed our pass mark (0.5 eV and 15%). On the 26 reactions by which the slabs' methods were checked, the mean absolute error was 0.72 eV (21% of the mean size) in ωB97M-V, 0.85 (25%) in ωB97M(2) and 0.32 (9.4%) in CCSD(T). On the 3 that burn ligands, the mean absolute error was 1.68 eV (2.7% of the mean size) in ωB97M-V, 1.68 (2.7%) in ωB97M(2) and 0.32 (2.1%) in CCSD(T) (on the 1 that gave a value). No scored case had Rh or Ir. The double hybrid ωB97M(2) can break down on Ni and Co complexes: it gives 4.0 eV for Ni(CO)4 → Ni + 4 CO, over twice CCSD(T)'s 1.9. No scored case had Co.", "enthalpy_at_25_°C_eV": {"CCSD(T)": 0.23, "ωB97M-V": -0.64, "ωB97M(2)": 1.31}}}, "doses": [{"dose": "Ni(CH2CHCH2)Cp", "sum": "Ni(CH2CHCH2)Cp(g) + Si* → NiSi(s) + 8/5 CpH(g) + 1/5 H2(g)", "steps": [{"step": "Ni(CH2CHCH2)Cp(g) → Ni(CH2CHCH2)(Cp)*", "rev-vdW-DF2": [-1.93, 0.0, 3.8, 3.8, 3.7], "r²SCAN+rVV10": [-2.15, 0.0, 3.8, 3.8, 3.7], "optB88-vdW": [-2.04, 0.0, 3.8, 3.8, 3.7], "RPBE": [-0.57, 0.0, 3.7, 2.8, 2.3]}, {"step": "Ni(CH2CHCH2)(Cp)* → Ni(Cp)* + CH2CHCH2*", "rev-vdW-DF2": [-2.65, 0.48, 8.7, 9.6, 10.2], "r²SCAN+rVV10": [-2.92, 0.49, 8.6, 9.5, 10.2], "optB88-vdW": [-2.53, 0.48, 8.7, 9.6, 10.2], "RPBE": [-2.44, 0.43, 9.2, 10.0, 10.6], "bonds_at_the_saddle": "Ni–C 2.86 Å", "log10_prefactor": 13.9}, {"step": "Ni(Cp)* → Ni* + (Cp)*", "rev-vdW-DF2": [-0.29, 1.06, 1.6, 3.6, 4.9], "r²SCAN+rVV10": [-0.38, 1.1, 1.3, 3.3, 4.7], "optB88-vdW": [-0.23, 1.04, 1.9, 3.8, 5.2], "RPBE": [-0.02, 1.24, -0.3, 2.0, 3.6], "bonds_at_the_saddle": "Ni–C 2.95 Å", "log10_prefactor": 12.9}, {"step": "CH2CHCH2* → CH2CHCH* + H*", "rev-vdW-DF2": [0.37, 1.31, 1.2, 3.3, 4.8], "r²SCAN+rVV10": [0.28, 1.34, 0.8, 3.0, 4.6], "optB88-vdW": [0.37, 1.38, 0.4, 2.6, 4.2], "RPBE": [0.34, 1.39, 0.3, 2.6, 4.2], "bonds_at_the_saddle": "C–H 1.76 Å", "log10_prefactor": 14.8}, {"step": "CH2CHCH* → CHCHCH* + H*", "rev-vdW-DF2": [-0.31, 0.84, 5.8, 7.1, 8.0], "r²SCAN+rVV10": [-0.37, 0.89, 5.2, 6.6, 7.6], "optB88-vdW": [-0.37, 0.87, 5.4, 6.8, 7.7], "RPBE": [-0.31, 0.9, 5.1, 6.5, 7.5], "bonds_at_the_saddle": "C–H 1.58 Å", "log10_prefactor": 14.4}, {"step": "CHCHCH* → C2H2* + CH*", "times": "2/5", "rev-vdW-DF2": [0.18, 1.6, -3.5, -0.6, 1.4], "r²SCAN+rVV10": [0.06, 1.6, -3.4, -0.6, 1.4], "optB88-vdW": [0.27, 1.67, -4.2, -1.2, 0.9], "RPBE": [0.25, 1.78, -5.3, -2.2, 0.1], "bonds_at_the_saddle": "C–C 2.24 Å", "log10_prefactor": 13.5}, {"step": "2 CH* → C2H2*", "times": "1/5", "rev-vdW-DF2": [-0.19, 1.48, -3.1, -0.3, 1.6], "r²SCAN+rVV10": [-0.15, 1.59, -4.2, -1.2, 0.9], "optB88-vdW": [-0.2, 1.5, -3.3, -0.5, 1.5], "RPBE": [-0.3, 1.45, -2.7, 0.0, 1.9], "bonds_at_the_saddle": "C–C 2.11 Å", "log10_prefactor": 12.7}, {"step": "CHCHCH* + C2H2* → CHCHCHCHCH*", "times": "3/5", "rev-vdW-DF2": [0.59, 1.48, -2.8, -0.1, 1.8], "r²SCAN+rVV10": [0.75, 1.67, -4.8, -1.7, 0.4], "optB88-vdW": [0.62, 1.49, -2.9, -0.2, 1.8], "RPBE": [0.76, 1.67, -4.8, -1.7, 0.4], "bonds_at_the_saddle": "C–C 2.11 Å", "log10_prefactor": 12.9}, {"step": "CHCHCHCHCH* → (Cp)*", "times": "3/5", "rev-vdW-DF2": [-0.45, 1.17, 0.9, 3.0, 4.5], "r²SCAN+rVV10": [-0.36, 1.28, -0.3, 2.0, 3.7], "optB88-vdW": [-0.39, 1.25, 0.0, 2.3, 3.9], "RPBE": [-0.47, 1.2, 0.5, 2.7, 4.3], "bonds_at_the_saddle": "C–C 2.28 Å", "log10_prefactor": 13.3}, {"step": "(Cp)* + H* → CpH*", "times": "8/5", "rev-vdW-DF2": [0.35, 1.22, 0.4, 2.6, 4.1], "r²SCAN+rVV10": [0.45, 1.38, -1.3, 1.2, 3.0], "optB88-vdW": [0.37, 1.24, 0.2, 2.4, 4.0], "RPBE": [0.32, 1.19, 0.7, 2.9, 4.4], "bonds_at_the_saddle": "C–H 1.46 Å", "log10_prefactor": 13.3}, {"step": "CpH* → CpH(g)", "times": "8/5", "rev-vdW-DF2": [1.98, 1.98, -1.5, 2.1, 4.6], "r²SCAN+rVV10": [2.3, 2.3, -4.9, -0.7, 2.2], "optB88-vdW": [1.89, 1.89, -0.5, 2.9, 5.2], "RPBE": [0.78, 0.78, 11.3, 12.7, 13.1], "log10_prefactor": 19.5}, {"step": "2 H* → H2*", "times": "1/5", "rev-vdW-DF2": [1.15, 1.33, -0.4, 2.0, 3.7], "r²SCAN+rVV10": [1.43, 1.52, -2.3, 0.4, 2.3], "optB88-vdW": [1.15, 1.39, -1.0, 1.5, 3.2], "RPBE": [1.08, 1.35, -0.6, 1.8, 3.5], "bonds_at_the_saddle": "H–H 0.88 Å", "log10_prefactor": 13.7}, {"step": "H2* → H2(g)", "times": "1/5", "rev-vdW-DF2": [0.07, 0.07, 10.9, 10.9, 10.8], "r²SCAN+rVV10": [0.06, 0.06, 11.0, 11.0, 10.9], "optB88-vdW": [0.08, 0.08, 10.7, 10.7, 10.7], "RPBE": [-0.02, 0.0, 11.8, 11.6, 11.4], "log10_prefactor": 11.5}, {"step": "Ni* → Ni(s)", "reaction_energy_eV": {"rev-vdW-DF2": 0.51, "r²SCAN+rVV10": 0.51, "optB88-vdW": 0.49, "RPBE": 0.59}}, {"step": "Ni(s) + Si* → NiSi(s)", "reaction_energy_eV": {"rev-vdW-DF2": -0.52, "r²SCAN+rVV10": -0.36, "optB88-vdW": -0.51, "RPBE": -0.45}}]}, {"dose": "SiH3N(CH3)2", "sum": "SiH3N(CH3)2(g) → CH3NCH2(g) + 2 H2(g) + Si*", "steps": [{"step": "SiH3N(CH3)2(g) → SiH3N(CH3)2*", "rev-vdW-DF2": [-1.21, 0.0, 5.0, 4.9, 4.9], "r²SCAN+rVV10": [-1.4, 0.0, 5.0, 4.9, 4.9], "optB88-vdW": [-1.24, 0.0, 5.0, 4.9, 4.9], "RPBE": [-0.09, 0.0, -0.3, -0.1, 0.0]}, {"step": "SiH3N(CH3)2* → SiH2N(CH3)2* + H*", "rev-vdW-DF2": [-1.13, 0.08, 11.5, 11.6, 11.7], "r²SCAN+rVV10": [-1.3, 0.06, 11.7, 11.7, 11.8], "optB88-vdW": [0.13, 11.0, 11.2, 11.3], "RPBE": [-1.14, 0.12, 11.1, 11.3, 11.4], "bonds_at_the_saddle": "Si–H 1.51 Å", "log10_prefactor": 12.3}, {"step": "SiH2N(CH3)2* → SiHN(CH3)2* + H*", "rev-vdW-DF2": [-0.47, 0.66, 6.2, 7.3, 8.1], "r²SCAN+rVV10": [-0.66, 0.54, 7.4, 8.3, 8.9], "optB88-vdW": [-0.39, 0.77, 5.0, 6.3, 7.3], "RPBE": [-0.4, 0.74, 5.3, 6.6, 7.5], "bonds_at_the_saddle": "Si–H 2.11 Å", "log10_prefactor": 13.1}, {"step": "SiHN(CH3)2* → SiN(CH3)2* + H*", "rev-vdW-DF2": [-0.34, 0.65, 7.0, 8.1, 8.9], "r²SCAN+rVV10": [-0.48, 0.64, 7.1, 8.2, 9.0], "optB88-vdW": [-0.24, 0.78, 5.7, 7.0, 8.0], "RPBE": [-0.44, 0.62, 7.3, 8.4, 9.2], "bonds_at_the_saddle": "Si–H 2.09 Å", "log10_prefactor": 13.9}, {"step": "SiN(CH3)2* → N(CH3)2* + Si*", "rev-vdW-DF2": [-0.32, 0.31, 10.5, 11.0, 11.4], "r²SCAN+rVV10": [-0.28, 0.52, 8.2, 9.1, 9.8], "optB88-vdW": [-0.43, 0.15, 12.2, 12.4, 12.6], "RPBE": [-0.48, 0.34, 10.2, 10.8, 11.2], "bonds_at_the_saddle": "N–Si 2.76 Å", "log10_prefactor": 13.7}, {"step": "N(CH3)2* → CH3NCH2* + H*", "rev-vdW-DF2": [-0.59, 0.92, 3.7, 5.2, 6.2], "r²SCAN+rVV10": [-0.76, 0.93, 3.5, 5.0, 6.1], "optB88-vdW": [-0.54, 0.95, 3.4, 4.9, 6.0], "RPBE": [-0.34, 1.03, 2.4, 4.1, 5.4], "bonds_at_the_saddle": "C–H 1.77 Å", "log10_prefactor": 13.2}, {"step": "CH3NCH2* → CH3NCH2(g)", "rev-vdW-DF2": [2.44, 2.44, -6.7, -2.4, 0.6], "r²SCAN+rVV10": [2.75, 2.75, -10.1, -5.2, -1.7], "optB88-vdW": [2.41, 2.41, -6.5, -2.2, 0.8], "RPBE": [1.48, 1.48, 3.5, 6.0, 7.8], "log10_prefactor": 19.0}, {"step": "2 H* → H2*", "times": "2", "values": "as above"}, {"step": "H2* → H2(g)", "times": "2", "values": "as above"}]}]}, "competing_reactions": {"fastest_steps_of_each_reactant_and_ligand": {"Ni(CH2CHCH2)(Cp)*": [{"step": "Ni(CH2CHCH2)(Cp)* → Ni(CH2CHCH2)* + (Cp)*", "note": "Its top is the highest of several saddles.", "rev-vdW-DF2": [-2.33, 0.38, 9.3, 10.0, 10.4], "r²SCAN+rVV10": [-2.57, 0.4, 9.1, 9.8, 10.3], "optB88-vdW": [-2.19, 0.41, 9.0, 9.7, 10.2], "RPBE": [-1.96, 0.43, 8.7, 9.5, 10.1], "bonds_at_the_saddle": "Ni–C 2.12 Å", "log10_prefactor": 13.3}, {"step": "Ni(CH2CHCH2)(Cp)* → Ni(Cp)* + CH2CHCH2*", "values": "as above"}, {"step": "Ni(CH2CHCH2)(Cp)* → Ni(cyclo[CCHCHCHCH])(CH2CHCH2)* + H*", "note": "Its top is the highest of several saddles.", "rev-vdW-DF2": [-1.34, 3.3, 5.0, 6.2], "r²SCAN+rVV10": [-1.47, 1.18, 2.2, 4.1, 5.4], "optB88-vdW": [-1.35, 1.17, 2.2, 4.1, 5.4], "RPBE": [-1.29, 1.25, 1.3, 3.4, 4.8], "bonds_at_the_saddle": "C–H 1.36 Å", "log10_prefactor": 14.4}, {"step": "Ni(CH2CHCH2)(Cp)* → Ni(CH2CHCH2)Cp(g)", "rev-vdW-DF2": [1.93, 1.93, -1.3, 2.1, 4.5], "r²SCAN+rVV10": [2.15, 2.15, -3.7, 0.1, 2.8], "optB88-vdW": [2.04, 2.04, -2.5, 1.1, 3.6], "RPBE": [0.57, 0.57, 13.0, 13.1, 13.1], "log10_prefactor": 19.0}], "SiH3N(CH3)2*": [{"step": "SiH3N(CH3)2* → N(CH3)2* + SiH3*", "rev-vdW-DF2": [-0.63, 0.0, 13.0, 13.1, 13.1], "r²SCAN+rVV10": [-0.68, 0.0, 13.0, 13.1, 13.1], "optB88-vdW": [-0.67, 0.0, 13.0, 13.1, 13.1], "RPBE": [-0.93, 0.0, 13.0, 13.1, 13.1], "bonds_at_the_saddle": "N–Si 2.69 Å", "log10_prefactor": 13.1}, {"step": "SiH3N(CH3)2* → SiH2N(CH3)2* + H*", "values": "as above"}, {"step": "SiH3N(CH3)2* → SiH3N(CH3)2(g)", "rev-vdW-DF2": [1.21, 1.21, 6.2, 8.2, 9.6], "r²SCAN+rVV10": [1.4, 1.4, 4.3, 6.6, 8.3], "optB88-vdW": [1.24, 1.24, 6.0, 8.0, 9.5], "RPBE": [0.09, 0.09, 13.0, 13.1, 13.1], "log10_prefactor": 18.9}], "CH2CHCH2*": [{"step": "CH2CHCH2* → CH2CHCH* + H*", "values": "as above"}], "(Cp)*": [{"step": "(Cp)* → cyclo[CCHCHCHCH]* + H*", "rev-vdW-DF2": [0.35, 1.64, -2.6, 0.2, 2.2], "r²SCAN+rVV10": [0.31, 1.68, -3.1, -0.1, 1.9], "optB88-vdW": [0.28, 1.65, -2.8, 0.1, 2.1], "RPBE": [0.14, 1.78, -4.1, -1.0, 1.1], "bonds_at_the_saddle": "C–H 1.87 Å", "log10_prefactor": 14.6}, {"step": "(Cp)* → CHCHCHCHCH*", "rev-vdW-DF2": [0.45, 1.62, -3.4, -0.5, 1.6], "r²SCAN+rVV10": [0.36, 1.63, -3.6, -0.6, 1.5], "optB88-vdW": [0.39, 1.65, -3.7, -0.7, 1.4], "RPBE": [0.47, 1.68, -4.0, -1.0, 1.1], "bonds_at_the_saddle": "C–C 2.28 Å", "log10_prefactor": 13.8}]}, "the_precursor_alone": {"about": "One dose and purge of the precursor on the clean face at 400 °C, in rev-vdW-DF2's simulation.", "gases_given_off_less_taken_up_per_nm2": {"H2(g)": 6.4, "Ni(CH2CHCH2)Cp(g)": -5.2, "CpH(g)": 3.0, "C2H2(g)": 0.67, "CH3CHCH2(g)": 0.0056}, "left_on_each_nm2": {"Ni*": 2.6, "cyclo[CCCHCHCH]*": 2.6, "cyclo[CH(Si)CHCHCHCH]*": 2.5}, "one_of_its_routes": "Ni(CH2CHCH2)Cp(g) → Ni* + 8/5 CpH(g) + 1/5 H2(g)", "steps": [{"step": "Ni(CH2CHCH2)Cp(g) → Ni(CH2CHCH2)(Cp)*", "values": "as above"}, {"step": "Ni(CH2CHCH2)(Cp)* → Ni(CH2CHCH2)* + (Cp)*", "values": "as above"}, {"step": "Ni(CH2CHCH2)* → Ni* + CH2CHCH2*", "rev-vdW-DF2": [-0.61, 0.9, 2.8, 4.4, 5.6], "r²SCAN+rVV10": [-0.73, 0.92, 2.5, 4.3, 5.5], "optB88-vdW": [-0.56, 0.96, 2.1, 3.9, 5.2], "RPBE": [-0.5, 1.05, 1.2, 3.1, 4.5], "bonds_at_the_saddle": "Ni–C 3.09 Å", "log10_prefactor": 12.3}, {"step": "CH2CHCH2* → CH2CHCH* + H*", "values": "as above"}, {"step": "CH2CHCH* → CHCHCH* + H*", "values": "as above"}, {"step": "CHCHCH* → C2H2* + CH*", "times": "2/5", "values": "as above"}, {"step": "2 CH* → C2H2*", "times": "1/5", "values": "as above"}, {"step": "CHCHCH* + C2H2* → CHCHCHCHCH*", "times": "3/5", "values": "as above"}, {"step": "CHCHCHCHCH* → (Cp)*", "times": "3/5", "values": "as above"}, {"step": "(Cp)* + H* → CpH*", "times": "8/5", "values": "as above"}, {"step": "CpH* → CpH(g)", "times": "8/5", "values": "as above"}, {"step": "2 H* → H2*", "times": "1/5", "values": "as above"}, {"step": "H2* → H2(g)", "times": "1/5", "values": "as above"}]}, "by_thermodynamics": {"about": "Each reactant's most favourable overall reaction by itself or with the film, whatever its rate, among the calculated solids and this network's gases, by rev-vdW-DF2's free energy at 300 °C.", "Ni(CH2CHCH2)Cp": {"reaction": "17 NiSi(s) + Ni(CH2CHCH2)Cp(g) → 9 Ni2Si(s) + 8 SiC(s) + 5 H2(g)", "electronic energy, and free energy at 200, 300 and 400 °C with each gas at 1 bar, in eV": {"rev-vdW-DF2": [-3.74, -6.49, -6.87, -7.23], "r²SCAN+rVV10": [-4.73, -7.48, -7.86, -8.22], "optB88-vdW": [-4.34, -7.09, -7.47, -7.83], "RPBE": [-1.29, -4.03, -4.41, -4.77]}, "agreement": "The functionals agree on the sign at 300 °C, where they differ by up to 3.45 eV, or 52% of its mean size."}, "SiH3N(CH3)2": {"reaction": "7/2 NiSi(s) + SiH3N(CH3)2(g) → 7/4 Ni2Si(s) + 1/4 Si3N4(s) + 2 SiC(s) + 9/2 H2(g)", "electronic energy, and free energy at 200, 300 and 400 °C with each gas at 1 bar, in eV": {"rev-vdW-DF2": [-1.51, -3.78, -4.11, -4.44], "r²SCAN+rVV10": [-1.75, -4.02, -4.35, -4.69], "optB88-vdW": [-1.69, -3.96, -4.29, -4.62], "RPBE": [-0.45, -2.72, -3.05, -3.38]}, "agreement": "The functionals agree on the sign at 300 °C, where they differ by up to 1.30 eV, or 33% of its mean size."}}, "decomposition_in_the_gas": {"method": "Single points in Gaussian bases in our DFT code, on PBE0-D3(BJ) structures, for the single steps that a search with the learned potential OrbMol-v2 found likeliest. Saddles have transition-state theory's rates, and bonds that break without one a ceiling, from rejoining at every collision. The rates are for 10 Pa of the vapour in 100 Pa of N2, and are forward ones alone, so less is lost where the products rejoin. Surfaces, chains and routes of several steps aren't counted, and can be far faster. Against 5 measured rates of silanes' and aluminium alkyls' eliminations at high pressure, the rates were off by a mean factor of 18.1 in ωB97M-V, 19.8 in PBE0-D3(BJ) and 86.0 in r²SCAN-D4. As free-energy barriers, in ωB97M-V, 8 differences between them of over 0.2 eV (0.68 on average) were 29% off, and 100% had the right sign. So ωB97M-V missed our pass mark (tenfold, with differences under 50% off and 85% right in sign). No transition metal's rate was checked, nor the slowing at low pressure. These rates aren't in the simulation.", "Ni(CH2CHCH2)Cp": {"fastest_at_400_°C": "Ni(CH2CHCH2)Cp → NiHCp + CH2CCH2", "doubts": ["Some of these results are doubtful; see the notes after them."], "log10 of a ceiling on the calculated channels' forward rate per second at 200, 300 and 400 °C": {"ωB97M-V": [-7.3, -2.6, 0.7], "PBE0-D3(BJ)": [-8.6, -3.6, -0.2], "r²SCAN-D4": [-12.4, -6.8, -2.9], "ωB97M(2)": [-23.1, -15.6, -10.4], "CCSD(T)": [-15.0, -8.9, -4.7]}, "notes_on_the_results": {"doubts": ["The fastest channel, Ni(CH2CHCH2)Cp → NiHCp + CH2CCH2, needs a change of spin, so its real rate may be lower by many powers of ten.", "ωB97M-V's energy of Ni(CH2CHCH2)Cp → NiHCp + CH2CCH2 is 70 kJ/mol below CCSD(T)'s 337 (both electronic), so the main value is unsure.", "The energy of Ni(CH2CHCH2)Cp → NiHCp + CH2CCH2 by ωB97M(2) lies 97 kJ/mol outside the other functionals' 267 to 313 (all electronic). Either side may be wrong."]}}, "SiH3N(CH3)2": {"fastest_at_400_°C": "SiH3N(CH3)2 → SiHN(CH3)2 + H2", "log10 of the calculated channels' forward rate per second at 200, 300 and 400 °C": {"ωB97M-V": [-14.8, -9.8, -6.3], "PBE0-D3(BJ)": [-13.4, -8.7, -5.3], "r²SCAN-D4": [-12.9, -8.3, -4.9], "ωB97M(2)": [-15.8, -10.6, -7.0], "CCSD(T)": [-15.0, -10.0, -6.5]}}}}, "simulated_growth": {"about": "Simulated every 25 °C. Growth is the metal's atoms a nm² in the last cycle, and counts from 0.15. It's unlimited, as in chemical vapour deposition, if it's over 30 or if a dose of the precursor by itself still deposits over a quarter as much after 200 to 1,900 s of it, on the shared steps, which lack any traps or routes that this cycle's add. That deposit may then still be changing, by tenfold or more. What one reactant deposits otherwise is named at about that share, and etching is a net loss of the metal. Such rates assume an endless supply of gas. Self-limited growth needn't be saturated, since the cycle may clear the residues that stop a reactant by itself. A window is where growth is self-limited, the metal's share of the deposit is within 9 at.% of the film's, the precursor doesn't go on depositing with its residues, and no foreign solid is named. One is named only if it's favoured at the end of every dose (in unlimited growth, of the precursor's), among the elements and the incomplete set of compounds, nearly all binary, that were calculated. The face also has to hold over one atom a nm² of each of its foreign elements, even if only in whole ligands, so a solid may be favoured within a window too. Of several, the one that gains most for each of its atoms is named, though another may be more stable. All four functionals put every checked deposition from a halide, a carbonyl or RuO4 too far uphill, by about half of its enthalpy's mean size, so a lack of growth, or etching, may be false even where they agree.", "doubt": "The precursor's carbon has no sink in the model's main runs, so any that stays shuts the face, and limits the growth by assumption. A lack of deposition by the precursor alone, or a window's upper end, is therefore no sign that it's stable. In the other limit, if its carbon can also become graphite with no barrier, which may be too easy, the precursor alone still stops up to 650 °C in rev-vdW-DF2. Other residues, or fragments that don't reach bare C, can still shut the face, so that is no sign of stability either.", "rev-vdW-DF2": {"outcomes": {"50 to 75 °C": "no growth of NiSi, with solid Si3N4 favoured", "100 to 650 °C": "no growth of NiSi, with solid C favoured"}, "°C": [100, 150, 200, 250, 300, 350, 400], "Ni in a cycle": [0, 0, 0.0081, 0.077, 0.0073, 0.0095, 0], "Si in a cycle": [0, 0, 0.016, 0.15, 0.015, 0.019, 0], "Ni from the precursor alone, with no sink for its carbon": [0.0077, 0, 0, 0.022, 0.0076, 0, 0], "Ni from the precursor alone, if its residues can form solids, and its carbon graphite, with no barrier": [0.0077, 0, 0, 0.023, 0.0079, 0.0091, 0], "still_changing_in_the_last_cycle": "75 to 100, 250 and 375 °C", "earlier_cycles_that_did_grow_where_the_last_doesn't,_if_ten_or_more": {"250 °C": 11, "275 °C": 22}, "C left in broken ligands by its first dose": [13, 19, 21, 22, 19, 19, 26], "at_400_°C_where_the_cycles_give_no_growth": {"left_on_each_nm2": {"Si*": 13, "cyclo[CCCHCHCH]*": 3.9}, "most_limiting_step": "The face is still slowly filling with C, of which the doses remove less than they bring."}}, "r²SCAN+rVV10": {"outcomes": {"50 to 125 °C": "no growth of NiSi, with solid Si3N4 favoured", "150 °C": "no growth of NiSi, with solid C favoured", "175 to 200 °C": "no growth of NiSi, with solid Si3N4 favoured", "225 to 550 °C": "no growth of NiSi, with solid C favoured", "575 °C": "no growth of NiSi, with solid SiC favoured", "600 to 650 °C": "no growth of NiSi, with solid C favoured"}, "°C": [100, 150, 200, 250, 300, 350, 400], "Ni in a cycle": [0.0086, 0, 0.0079, 0.018, 0.021, 0, 0], "Si in a cycle": [0.04, 0, 0.016, 0.037, 0.043, 0, 0], "Ni from the precursor alone, with no sink for its carbon": [0, 0, 0, 0.029, 0, 0, 0], "Ni from the precursor alone, if its residues can form solids, and its carbon graphite, with no barrier": [0, 0, 0, 0.029, 0, 0, 0], "still_changing_in_the_last_cycle": "50 to 150 and 275 °C", "earlier_cycles_that_did_grow_where_the_last_doesn't,_if_ten_or_more": {"275 °C": 12, "300 °C": 14}, "C left in broken ligands by its first dose": [13, 13, 20, 21, 19, 22, 27], "at_400_°C_where_the_cycles_give_no_growth": {"left_on_each_nm2": {"Si*": 12, "cyclo[CCCHCHCH]*": 3.9, "cyclo[CH(Si)CHCHCHCH]*": 0.26}}}, "optB88-vdW": {"outcomes": {"50 °C": "no growth of NiSi, with solid Si3N4 favoured", "75 to 650 °C": "no growth of NiSi, with solid C favoured"}, "°C": [100, 150, 200, 250, 300, 350, 400], "Ni in a cycle": [0, 0, 0.013, 0.11, 0.02, 0, 0], "Si in a cycle": [0, 0, 0.026, 0.21, 0.041, 0, 0], "Ni from the precursor alone, with no sink for its carbon": [0, 0, 0, 0.0076, 0.01, 0, 0], "Ni from the precursor alone, if its residues can form solids, and its carbon graphite, with no barrier": [0, 0, 0, 0.0074, 0, 0, 0], "still_changing_in_the_last_cycle": "75, 200, 250 to 275 and 350 °C", "earlier_cycles_that_did_grow_where_the_last_doesn't,_if_ten_or_more": {"100 °C": 11, "275 °C": 45, "300 °C": 16}, "C left in broken ligands by its first dose": [13, 16, 21, 21, 20, 18, 25], "at_400_°C_where_the_cycles_give_no_growth": {"left_on_each_nm2": {"Si*": 13, "cyclo[CCCHCHCH]*": 3.9}, "most_limiting_step": "Ni(CH2CHCH2)(Cp)* → Ni(Cp)* + CH2CHCH2*, in the dose and purge of Ni(CH2CHCH2)Cp. Its barrier on the bare face is 0.48 eV. Made ten times faster both ways, it raises the growth a few cycles later from 1.1e-07 to 1e-06, the most of 34 tried that pile up no residue. Over the last 20 of 200 more cycles the mean growth is 1.5e-07 with that haste, and 2.6e-08 without."}}, "RPBE": {"outcomes": {"50 °C": "no growth of NiSi, with solid Si3N4 favoured", "75 to 100 °C": "no growth of NiSi, with solid SiC favoured", "125 to 625 °C": "no growth of NiSi, with solid C favoured", "650 °C": "self-limited growth, off the film's composition, with solid C favoured"}, "°C": [100, 150, 200, 250, 300, 350, 400], "Ni in a cycle": [0, 0, 0, 0, 0.07, 0, 0], "Si in a cycle": [0.019, 0.013, 0.018, 0, 0.14, 0, 0], "Ni from the precursor alone, with no sink for its carbon": [0, 0.023, 0, 0, 0.018, 0, 0], "Ni from the precursor alone, if its residues can form solids, and its carbon graphite, with no barrier": [0, 0.023, 0, 0, 0.023, 0.0068, 0], "still_changing_in_the_last_cycle": "125, 175, 250, 300 to 350, 450 to 500 and 625 to 650 °C", "earlier_cycles_that_did_grow_where_the_last_doesn't,_if_ten_or_more": {"325 °C": 56, "350 °C": 33, "375 °C": 17, "400 °C": 12}, "C left in broken ligands by its first dose": [0.0097, 0.8, 2.6, 3.2, 4.0, 3.7, 1.9], "at_400_°C_where_the_cycles_give_no_growth": {"left_on_each_nm2": {"Si*": 3.4, "cyclo[CCCHCHCH]*": 2.6}, "most_limiting_step": "None was confirmed. Making SiH3N(CH3)2* → SiH2N(CH3)2* + H* ten times faster both ways raises the growth a few cycles later from 5.2e-05 to 0.00014, the most of 22 tried that pile up no residue, but that gain fades. Over the last 20 of 200 more cycles the mean growth is 9.4e-06 with that haste, and 1.3e-05 without. No other step was followed so long."}}, "rev-vdW-DF2, if every adsorbate crowds every other": {"50 to 75 °C": "no growth of NiSi", "100 °C": "no growth of NiSi, with solid SiC favoured", "125 to 150 °C": "no growth of NiSi, with solid C favoured", "175 to 200 °C": "no growth of NiSi, with solid SiC favoured", "225 to 625 °C": "no growth of NiSi, with solid C favoured", "650 °C": "self-limited growth, off the film's composition, with solid C favoured"}}, "one_simulated_cycle": {"about": "Cycle 100 of rev-vdW-DF2's simulation at 400 °C, on each nm². Only the largest amounts are given.", "doses": [{"dose": "Ni(CH2CHCH2)Cp", "gases_given_off_less_taken_up": {}, "left_after_its_purge": {"Si*": 13, "cyclo[CCCHCHCH]*": 3.9}, "change_in_solids": {}}, {"dose": "SiH3N(CH3)2", "gases_given_off_less_taken_up": {}, "left_after_its_purge": {"Si*": 13, "cyclo[CCCHCHCH]*": 3.9}, "change_in_solids": {}}]}, "simulated_window_up_to_400_°C": {"rev-vdW-DF2": "none", "r²SCAN+rVV10": "none", "optB88-vdW": "none", "RPBE": "none", "agreement": "No functional has one.", "rev-vdW-DF2, if every adsorbate crowds every other": "none"}}